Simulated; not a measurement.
{"formula": "Cu3AuS2", "space_group": "P1", "property": "effective masses", "method": {"name": "r²SCAN without spin–orbit coupling or phonons, as the bare bands' conductivity masses, averaged over each edge's carriers at 300 K", "program": "The DFT code and BoltzTraP2 26.3.1"}, "notes": ["A carrier's mass is the harmonic mean over directions.", "The distance to the next band is the least at one k-point, among the states within 0.1 eV of the edge.", "Spin–orbit coupling on its heavy atoms can change the masses markedly.", "Coordinates of k are in the reciprocal axes of the conventional cell.", "The remaining notes are on the crystal's structure and ground state.", "r²SCAN puts Cu's and Ag's filled d levels too high, so such a compound's gap is typically 0.6 to 1.1 eV too narrow, and can close."], "caution": "Some of these results are doubtful; see the notes after them.", "structure": {"cell": {"a": 4.015, "b": 4.547, "c": 5.902, "alpha": 86.36, "beta": 88.67, "gamma": 77.95}, "sites": [["Cu", "1a", 0, 0, 0], ["Cu", "1a", 0.2867, 0.4772, 0.5858], ["Cu", "1a", 0.5649, 0.4271, 0.1937], ["Au", "1a", 0.7389, 0.9255, 0.5813], ["S", "1a", 0.4462, 0.1893, 0.8871], ["S", "1a", 0.992, 0.6392, 0.2781]], "relaxed_in": "r²SCAN", "starting_structure": "a calculated one from the Alexandria database"}, "values": {"electron_mass_mₑ": 0.44, "electron_masses_by_direction_mₑ": {"at 9° from [011]": 0.26, "at 11° from the normal to the bc plane": 0.39, "at 13° from [01−1]": 2.0}, "electron_density_of_states_mass_mₑ": 0.77, "effective_density_of_conduction_states_at_300_K_per_cm3": 1.7e+19, "conduction_bottom_at": "zone-boundary point k = (0.5, 0.5, 0)", "distance_to_the_next_conduction_band_eV": 0.55, "hole_mass_mₑ": 0.57, "hole_masses_by_direction_mₑ": {"at 24° from [1−10]": 0.29, "at 15° from [110]": 0.87, "at 11° from c": 1.6}, "hole_density_of_states_mass_mₑ": 0.71, "effective_density_of_valence_states_at_300_K_per_cm3": 1.5e+19, "valence_top_at": "zone-boundary point k = (0, 0, 0.5)", "distance_to_the_next_valence_band_eV": 0.52}, "ground_state": {"method": "r²SCAN", "program": "dft", "energy_above_hull_meV_per_atom": 48, "magnetic_order": "none"}, "notes_on_the_results": {"notes": ["The gap of these bands, 0.56 eV, is well under HSE06's with spin–orbit coupling, 1.12, so a light band's mass is probably too light."], "on_the_method": {"known_error": "These bands' gap is far from HSE06's, which our tests don't cover, and a light band's mass can then be off by a factor of two or more."}}, "run_times": {"this_property": ["r²SCAN single point with band energies, 5 runs (6 atoms, 224 k-points): from 12 s (bands at 264 k-points) to 19 s (bands at 265 k-points) on 16 vCPUs (AMD EPYC), summing to 74 s.", "BoltzTraP2, band interpolation and Boltzmann transport (6 atoms, 3 bands, 766 irreducible k-points): 29 s on 4 vCPUs (AMD EPYC).", "Together these used 22 vCPU-minutes."]}}